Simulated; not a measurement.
{"formula": "CoB2S4O16", "space_group": "P2_1/c", "property": "band gap", "method": {"name": "HSE06, without phonons or spin–orbit coupling", "program": "dft", "known_error": "In our tests on 44 magnetic insulators of 3d metals, HSE06 missed the measured gap, mostly an edge of absorption, by 0.7 eV on average, and was usually too wide."}, "notes": ["Excitations within a partly filled d shell can absorb light far below this gap.", "Coordinates of k are in the reciprocal axes of the conventional cell.", "The remaining notes are on the crystal's structure and ground state.", "r²SCAN+U can choose the wrong magnetic order, or give one to a crystal that really has none."], "structure": {"cell": {"a": 7.896, "b": 8.138, "c": 9.624, "beta": 118.71}, "sites": [["Co", "2a", 0, 0, 0], ["B", "4e", 0.2813, 0.0518, 0.6297], ["S", "4e", 0.0025, 0.6241, 0.1659], ["S", "4e", 0.4463, 0.15, 0.1669], ["O", "4e", -0.0001, 0.1351, 0.1865], ["O", "4e", 0.0618, 0.73, 0.6165], ["O", "4e", 0.1283, 0.0209, 0.6745], ["O", "4e", 0.2011, 0.0726, 0.4569], ["O", "4e", 0.2888, 0.034, 0.0866], ["O", "4e", 0.3701, 0.2017, 0.7184], ["O", "4e", 0.4179, 0.5818, 0.1671], ["O", "4e", 0.452, 0.6953, 0.4151]], "relaxed_in": "r²SCAN+U (U = 2.3 eV on Co)", "starting_structure": "a calculated one from the Open Quantum Materials Database"}, "values": {"band_gap_eV": 5.09, "gap_type": "indirect, but nearly direct", "valence_top_at": "zone-boundary point k = (0, 0.5, 0.5)", "conduction_bottom_at": "zone-boundary point k = (0, 0.5, 0)", "least_direct_gap_eV": 5.1, "least_direct_gap_at": "zone-boundary point k = (0, 0.5, 0.5)", "sizes_of_the_largest_moments_within_atomic_spheres_μB": {"Co": 2.66}}, "ground_state": {"method": "r²SCAN+U", "program": "dft", "energy_above_hull_meV_per_atom": 0, "band_gap_eV": 3.9, "magnetic_order": "antiferromagnetic"}, "run_times": {"this_property": ["HSE06 single point with band energies (46 atoms, 12 k-points, bands at 6 k-points, spin-polarised): 2.3 min on 16 vCPUs (AMD EPYC)."]}}